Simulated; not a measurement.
{"formula": "Mn2ZrF8·6H2O", "space_group": "C2/c", "property": "relaxed structure and formation energy", "method": {"name": "r²SCAN+U+rVV10 (U = 1.7 eV on Mn)", "program": "dft", "known_error": "On oxides and halides with a U in our tests, it missed measured formation enthalpies by 0.03 eV per atom and volumes by 2% on average. Its competing phases and elements may have used any of our builds. Put on one zero, their energies agreed within 0.13 meV per atom in nine of ten, but about one magnetic run in fifty ended in another state."}, "notes": ["The hull is built from a list of measured and predicted phases of these elements, in the same method. Most of those were relaxed by a learned potential and then loosely by DFT, which in a few left the potential's cell as it was.", "The energies of the metals with a U, and of O₂, F₂ and Cl₂, each have a shift that is fitted to measured formation enthalpies.", "In our tests on fluorides of Cr and Co, the method favoured the metal's higher valence by about 0.2 eV per metal atom, which bears on the energy above the hull.", "The formation energy leaves out zero-point energy, which matters with so much hydrogen.", "A label such as O1 counts that element's sites, in the structure's order.", "Our list of phases has no other structure of this formula, so none was compared.", "In our tests on five chlorides and bromides, the gap in r²SCAN with a U was up to 1.5 eV too narrow. We have tested no fluoride, whose gap may be several eV too narrow.", "r²SCAN+U+rVV10 can choose the wrong magnetic order, or give one to a crystal that really has none."], "values": {"formation_energy_eV_per_atom": -2.005, "energy_above_hull_meV_per_atom": 0, "band_gap_eV": 4.23, "gap_is_direct": true, "least_direct_gap_eV": 4.23, "density_g_per_cm3": 2.93, "volume_Å3_per_atom": 9.02, "magnetic_order": "antiferromagnetic", "kind_of_order_is_decided_in_this_method": true, "net_moment_μB_per_formula_unit": 0.0, "dimensions_of_bonding": 2, "is_polar": false, "nearest_neighbours_Å": {"O–H": 0.98, "H–F": 1.63, "Zr–F": 2.09, "Mn–O": 2.11}, "neighbours": {"Mn": "3 O (1 at 2.11, 1 at 2.17 and 1 at 2.24 Å) and 4 F at 2.17 to 2.47 Å [distorted MnO₃F₄ pentagonal bipyramid]", "Zr": "8 F (2 at 2.09, 4 at 2.12 and 2 at 2.13 Å) [ZrF₈ square antiprism]", "O1, O2 and O3": "2 H at 0.98 Å (104 to 107° apart) and 1 Mn at 2.11 to 2.24 Å", "H1, H2, H4 and H5": "1 O at 0.98 Å, facing 1 F at 1.63 to 1.68 Å (O–H···F 162 to 177°)", "H3": "1 O at 0.98 Å, facing 1 O at 1.74 Å (O–H···O 169°)", "H6": "1 O at 0.98 Å, facing 1 O at 1.75 Å (O–H···O 170°)", "F1 and F3": "1 H at 1.63 to 1.68 Å (bonded to another atom), 1 Zr at 2.12 Å and 1 Mn at 2.17 to 2.21 Å (Zr–F–Mn 110 to 118°)", "F2": "2 H at 1.64 and 1.65 Å (bonded to other atoms) and 1 Zr at 2.09 Å", "F4": "1 Zr at 2.13 Å and 2 Mn at 2.25 and 2.47 Å"}, "shortest_distances_of_other_pairs_Å": {"Mn–Zr": 3.55}, "lowest_mixture_of_other_formulas": [{"formula": "MnZrF6·5H2O", "space_group": "C2", "share_of_atoms": 0.793, "formation_energy_eV_per_atom": -1.993, "structure_is_from": "the Materials Project"}, {"formula": "MnF2·4H2O", "space_group": "Pca2_1", "share_of_atoms": 0.129, "formation_energy_eV_per_atom": -1.461, "structure_is_by_analogy": true}, {"formula": "MnF2", "space_group": "Pbcn", "share_of_atoms": 0.078, "formation_energy_eV_per_atom": -2.944, "structure_is_from": "the Materials Project"}], "energy_above_that_mixture_meV_per_atom": -7}, "structure": {"cell": {"a": 11.174, "b": 8.061, "c": 12.487, "beta": 111.44}, "sites": [["Mn", "8f", 0.1784, 0.1101, 0.2131], ["Zr", "4e", 0, 0.7652, 0.25], ["O", "8f", 0.0384, 0.2996, 0.1075], ["O", "8f", 0.1868, 0.2231, 0.3678], ["O", "8f", 0.2001, 0.0222, 0.0572], ["H", "8f", 0.0495, 0.3104, 0.0332], ["H", "8f", 0.0624, 0.4075, 0.1463], ["H", "8f", 0.1073, 0.2397, 0.3829], ["H", "8f", 0.1297, 0.0267, 0.982], ["H", "8f", 0.2256, 0.4202, 0.9503], ["H", "8f", 0.2365, 0.325, 0.396], ["F", "8f", 0.0042, 0.0285, 0.8565], ["F", "8f", 0.0883, 0.3202, 0.9189], ["F", "8f", 0.1155, 0.4316, 0.7299], ["F", "8f", 0.1906, 0.1447, 0.7892]], "relaxed_in": "r²SCAN+U+rVV10 (U = 1.7 eV on Mn)", "before_relaxation": {"source": "a calculated one from the Materials Project", "space_group": "C2/c", "cell": {"a": 11.308, "b": 8.214, "c": 12.562, "beta": 111.62}, "sites": [["Mn", "8f", 0.1821, 0.1106, 0.2098], ["Zr", "4e", 0, 0.767, 0.25], ["O", "8f", 0.0354, 0.2943, 0.1075], ["O", "8f", 0.1832, 0.214, 0.3604], ["O", "8f", 0.203, 0.0199, 0.0621], ["H", "8f", 0.0453, 0.3043, 0.032], ["H", "8f", 0.0585, 0.4024, 0.145], ["H", "8f", 0.1033, 0.2262, 0.3751], ["H", "8f", 0.1306, 0.0234, 0.987], ["H", "8f", 0.2236, 0.421, 0.9466], ["H", "8f", 0.2305, 0.3171, 0.3869], ["F", "8f", 0.0055, 0.03, 0.8592], ["F", "8f", 0.0909, 0.3201, 0.9213], ["F", "8f", 0.1136, 0.4317, 0.7262], ["F", "8f", 0.1902, 0.1468, 0.7871]]}}, "notes_on_the_results": {"notes": ["DFT reaches this structure both by itself and after a learned potential has taken the relaxation's first steps. No distortion of lower symmetry was looked for, except any that an order of spins or orbitals brings, so the crystal may be unstable against one.", "Through its 3 O and 4 F, Mn shares edges with 2 Zr, and corners with 2 Mn. Through its 8 F, Zr shares edges with 4 Mn.", "The strongest bonds, judged by their lengths, form layers, and the shortest contact between those is H–F at 1.64 Å. Between atoms other than H it is O–F at 2.62 Å.", "The formation energy is relative to Mn's fitted energy, ω-Zr (not its usual form), O₂'s fitted energy, H₂ molecules and F₂'s fitted energy.", "The MnF₂ in the mixture lies 3 meV per atom below its usual form, which is in space group P4_2/mnm (COD 9007535).", "The relaxed crystal is itself among the listed phases, one from the Materials Project, and the Materials Project or the COD lists a sample in its space group.", "Occupations of the d shells' natural orbitals, out of 1 for each spin, with U = 1.7 eV on Mn: Mn, majority 1.00 × 4, 0.99 and minority 0.08, 0.05, 0.04, 0.02 × 2.", "The band gap is direct, at the zone-boundary point k = (1, 0, 0). The valence bands are as high at the zone-boundary point k = (0.5, 0.5, 0), to within 0.01 eV. Here k is in the reciprocal axes of the conventional cell."]}, "run_times": {"relaxation_and_ground_state": ["The learned potential PET-OMat, first guess at the structure, which DFT may not use (58 atoms): 13 s on 4 vCPUs (AMD EPYC).", "r²SCAN+U+rVV10 single point, 2 runs (58 atoms, 24 k-points, spin-polarised): 54 to 59 s each on 4 vCPUs (Intel Xeon 6975P-C).", "r²SCAN+U+rVV10 single point, 11 runs (spin-polarised, light settings): from 14 s (58 atoms, 24 k-points) to 31 s (116 atoms, 12 k-points) on 16 vCPUs (AMD EPYC), summing to 4.0 min.", "r²SCAN+U+rVV10 relaxation, 3 runs (58 atoms, spin-polarised): from 4 s (72 k-points, 2 steps) to 8 s (24 k-points, 9 steps) on one H100 GPU, summing to 18 s.", "r²SCAN+U+rVV10 relaxation, 2 runs (58 atoms, spin-polarised): 12 s (15 k-points, 5 steps) and 58 s (72 k-points, 2 steps) on 16 vCPUs (AMD EPYC).", "r²SCAN+U+rVV10 single point with band energies (58 atoms, 72 k-points, bands at 55 k-points, spin-polarised): 7 s on one H100 GPU.", "r²SCAN+U+rVV10 single point with band energies (58 atoms, 72 k-points, bands at 26 k-points, spin-polarised): 74 s on 16 vCPUs (AMD EPYC).", "Together these used 1.8 vCPU-hours and 25 s of an H100."]}}